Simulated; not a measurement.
{"formula": "Cu4Mg2V6O21", "space_group": "P1", "property": "band gap", "method": {"name": "HSE06, without phonons or spin–orbit coupling", "program": "dft", "known_error": "In our tests on nine magnetic oxides of copper, HSE06's gap was always wider than the measured one, by 1.4 eV on average."}, "notes": ["Whether the gap is direct is left open, since the calculated cell is nearly 3 copies of a smaller one, whose bands it folds together.", "Excitations within a partly filled d shell can absorb light far below this gap.", "The remaining notes are on the crystal's structure and ground state.", "r²SCAN can choose the wrong magnetic order, or give one to a crystal that really has none."], "caution": "The crystal's structure or ground state is in some doubt; see the notes after the results.", "values": {"band_gap_eV": 3.36, "gap_type": null, "least_direct_gap_eV": null, "sizes_of_the_largest_moments_within_atomic_spheres_μB": {"Cu": 0.76}}, "structure": {"cell": {"a": 5.537, "b": 5.583, "c": 28.582, "alpha": 94.05, "beta": 93.72, "gamma": 92.8}, "sites": [["Cu", "1a", 0, 0, 0], ["Cu", "1a", 0.0145, 0.315, 0.833], ["Cu", "1a", 0.118, 0.4186, 0.3425], ["Cu", "1a", 0.328, 0.3327, 0.6669], ["Cu", "1a", 0.3433, 0.6487, 0.4996], ["Cu", "1a", 0.4639, 0.7479, 0.009], ["Cu", "1a", 0.6856, 0.982, 0.1663], ["Cu", "1a", 0.7918, 0.0804, 0.6757], ["Mg", "1a", 0.1253, 0.1324, 0.5123], ["Mg", "1a", 0.468, 0.4652, 0.1779], ["Mg", "1a", 0.6337, 0.6387, 0.3303], ["Mg", "1a", 0.7973, 0.7981, 0.8451], ["V", "1a", 0.0423, 0.6344, 0.7421], ["V", "1a", 0.0857, 0.776, 0.6006], ["V", "1a", 0.1335, 0.7313, 0.0998], ["V", "1a", 0.319, 0.0152, 0.9077], ["V", "1a", 0.3648, 0.9714, 0.4087], ["V", "1a", 0.4288, 0.1143, 0.2679], ["V", "1a", 0.4611, 0.0627, 0.7666], ["V", "1a", 0.647, 0.3474, 0.5745], ["V", "1a", 0.7147, 0.3019, 0.0753], ["V", "1a", 0.7564, 0.4433, 0.9338], ["V", "1a", 0.7884, 0.3929, 0.4326], ["V", "1a", 0.9896, 0.6756, 0.2406], ["O", "1a", 0.0327, 0.3925, 0.4703], ["O", "1a", 0.0545, 0.0265, 0.6363], ["O", "1a", 0.0615, 0.0397, 0.8717], ["O", "1a", 0.0591, 0.3861, 0.705], ["O", "1a", 0.1423, 0.9609, 0.2542], ["O", "1a", 0.1681, 0.4999, 0.2117], ["O", "1a", 0.2054, 0.176, 0.383], ["O", "1a", 0.1965, 0.8422, 0.0458], ["O", "1a", 0.2178, 0.8478, 0.55], ["O", "1a", 0.2465, 0.9095, 0.4619], ["O", "1a", 0.2527, 0.5845, 0.6284], ["O", "1a", 0.2622, 0.9014, 0.9614], ["O", "1a", 0.2579, 0.2254, 0.7922], ["O", "1a", 0.3406, 0.7606, 0.7562], ["O", "1a", 0.3835, 0.7286, 0.1359], ["O", "1a", 0.3666, 0.726, 0.3713], ["O", "1a", 0.3897, 0.374, 0.5386], ["O", "1a", 0.394, 0.3713, 0.3031], ["O", "1a", 0.4627, 0.3039, 0.9185], ["O", "1a", 0.5002, 0.8376, 0.8802], ["O", "1a", 0.5245, 0.174, 0.7126], ["O", "1a", 0.5515, 0.5014, 0.0491], ["O", "1a", 0.5542, 0.1806, 0.2164], ["O", "1a", 0.5888, 0.2394, 0.1278], ["O", "1a", 0.5899, 0.2342, 0.6282], ["O", "1a", 0.6058, 0.9375, 0.2964], ["O", "1a", 0.5792, 0.5505, 0.4577], ["O", "1a", 0.6689, 0.0906, 0.4204], ["O", "1a", 0.7098, 0.0605, 0.8031], ["O", "1a", 0.7266, 0.6937, 0.9696], ["O", "1a", 0.7308, 0.7083, 0.2051], ["O", "1a", 0.7317, 0.0534, 0.0383], ["O", "1a", 0.7929, 0.6351, 0.5852], ["O", "1a", 0.8266, 0.1678, 0.5471], ["O", "1a", 0.8538, 0.5124, 0.3797], ["O", "1a", 0.8798, 0.8347, 0.7159], ["O", "1a", 0.888, 0.5148, 0.8831], ["O", "1a", 0.9158, 0.5722, 0.7945], ["O", "1a", 0.9228, 0.2506, 0.9614], ["O", "1a", 0.9222, 0.5505, 0.2916], ["O", "1a", 0.9319, 0.8945, 0.1259], ["O", "1a", 1.0126, 0.4293, 0.0893]], "relaxed_in": "r²SCAN", "starting_structure": "a calculated one from the Materials Project"}, "ground_state": {"method": "r²SCAN", "program": "dft", "energy_above_hull_meV_per_atom": 6, "band_gap_eV": 1.24, "magnetic_order": "ferrimagnetic", "kind_of_order_is_decided_in_this_method": false}, "notes_on_the_results": {"notes": ["The remaining notes are on the crystal's structure and ground state.", "The magnetic order is undecided, since the lowest states are too close to rank with confidence."]}, "run_times": {"this_property": ["HSE06 single point with band energies (66 atoms, 9 k-points, bands at 2 k-points, spin-polarised): 4.3 min on 32 vCPUs (Intel Xeon)."]}}